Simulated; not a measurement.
{"formula": "Yb2Ge", "space_group": "Pnma", "property": "optical response and colour of a metal", "method": {"name": "r²SCAN", "program": "dft", "known_error": "In our tests on 21 metals, its reflectance near 633 nm missed the measured one by 4 percentage points in the median, but by 19 to 28 in copper, TiN and AuAl₂, and in an earlier test by 38 in VN."}, "notes": ["The spectrum is that of independent particles, without local fields or spin–orbit coupling. The free electrons' damping isn't calculated, but taken as 0.1 eV. The transitions between bands are smeared by 0.1 eV, and their lifetimes, which would smooth peaks and dips, are left out.", "A reflectance is a flat surface's at normal incidence, and the colour is that of its mirror reflection in daylight. They and ε are means over polarisations. The film is free-standing and has that mean ε, and the sunlight is AM1.5G. The sphere is far smaller than the wavelength, and a value for a range is a mean over photon energy.", "Correlation, which makes the electrons of a narrow f band heavier, is left out, so the real plasma energies are probably lower. r²SCAN misplaces the f levels of Yb, so the transitions from or to them are unreliable.", "The lowest plasmon is taken as the first energy at which ε₁ rises through zero with an ε₂ under 2, or under 5 if that zero is sharp. The strongest peak of energy loss can lie far higher. Over 8 eV ε₁ often grazes zero, so the plasmon can be many eV wide, and another zero could have counted. Its energy hasn't been tested against measurement.", "The remaining notes are on the crystal's structure and ground state.", "r²SCAN binds trivalent Yb too weakly, by about 0.6 eV for each Yb atom beyond its usual error, and divalent YbCl₂ by 0.4, in our tests against measurement. It also puts Yb's filled 4f levels too high, which narrows the gap of a compound of divalent Yb or closes it."], "caution": "The crystal's structure or ground state is in some doubt; see the notes after the results.", "values": {"unscreened_plasma_energy_of_free_electrons_eV": 1.1, "least_unscreened_plasma_energy_over_polarisations_eV": 0.87, "polarisation_of_plasmon_and_onset": "along b", "lowest_plasmon_eV": 13.08, "interband_onset_eV": null, "reflectance_percent": {"450 nm": 49, "550 nm": 46, "633 nm": 47, "650 nm": 45}, "permittivity_at_633_nm": {"ε1": 13, "ε2": 18}, "interband_ε2": {"0.5 eV": 36, "0.75 eV": 36, "1 eV": 19, "1.25 eV": 13, "1.5 eV": 11, "2 eV": 19, "3 eV": 13, "5 eV": 6.6}, "colour_CIELAB": {"L*": 74, "a*": 1, "b*": -2, "C*": 2}, "sunlight_absorbed_by_an_opaque_piece_percent": 54, "daylight_through_a_10_nm_film_percent": 25, "width_of_hyperbolic_range_eV": 0.0, "absorption_of_a_small_sphere_in_water_um2_per_um3": {"400 to 700 nm": 13, "700 to 1350 nm": 6.5}, "mean_interband_ε2_from_800_to_2500_nm": 23}, "structure": {"cell": {"a": 7.314, "b": 4.703, "c": 8.976}, "sites": [["Yb", "4c", 0.0246, 0.25, 0.1816], ["Yb", "4c", 0.1543, 0.25, 0.5725], ["Ge", "4c", 0.2463, 0.25, 0.8907]], "relaxed_in": "r²SCAN", "starting_structure": "a measured one from the Crystallography Open Database"}, "ground_state": {"method": "r²SCAN", "program": "dft", "energy_above_hull_meV_per_atom": 0, "magnetic_order": "none"}, "notes_on_the_results": {"notes": ["The free electrons' plasma energy is 1.10 eV (0.9 along a, 1.3 along b and 1.1 along c). The plasmon is given for light polarised along b, where the crystal conducts best. That polarisation's ε₁ first rises through zero at 0.12 eV, but with an ε₂ of 90 that is too damped to count as a plasmon. The lowest zero that is sharp, or has little loss, is the plasmon at 13.08 eV.", "Up to 8 eV, the mean ε₂ of the transitions between bands has local peaks of 41 at 0.6 eV and 19 at 2.1 eV. For light polarised along b, the ε₂ of the transitions between bands is already over 1 at 0.3 eV, the lowest energy that is looked at, so no onset is given. A clear window, in which it stays under 1 just above the plasmon, is looked for only where the plasmon lies under 5 eV.", "At 633 nm, by axis, ε is 8.8 + 23i along a, 12 + 11i along b and 17 + 19i along c. Depending on the polarisation, it reflects 52% along a, 39% along b and 48% along c, a contrast of 13 points.", "Between 0.5 and 5 eV, a small sphere of it in water absorbs with its most prominent peak at 1.52 eV, where its cross-section for each volume is 7.1 μm² per μm³ and ε is 6.2 + 10i for the polarisation that absorbs most. By 5 eV that cross-section has risen further, to 78. The sphere's plasmon needs ε₁ near −3.5 and a small ε₂.", "From 2.64 eV to 4.65 eV, ε₁ is negative for one polarisation and positive for another, and that is the widest of several such stretches. But to count as hyperbolic it has to be larger in size than ε₂ in both, and no such range is 0.05 eV wide. Within that stretch it comes nearest at 2.92 eV, where ε is −0.29 + 16i along a, 3.0 + 12i along b and −3.4 + 13i along c.", "The remaining notes are on the crystal's structure and ground state.", "Its volume ends 6% smaller than in the measured structure from which it began, which is beyond the usual error.", "Learned potentials relaxed some other structures of this formula and put them higher, and DFT didn't calculate them, so one may still be lower.", "Spin–orbit coupling takes the ground state's density of states at the Fermi level from 0.42 to 3.97 per eV per atom. So large a change may come from a sharp peak, and is then unreliable."]}, "run_times": {"this_property": ["r²SCAN single point with independent-particle optics (12 atoms, 200 k-points, 100-point k-mesh for the optics, 252 bands, k·p interpolation between the k-points): 5.9 min on 4 vCPUs (AMD EPYC)."]}}